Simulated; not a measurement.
{"formula": "Ag2BiSbSe4", "space_group": "Imma", "property": "point defect", "of": {"defect": "N on Se's site", "site": ["Se", "8h", 0, 0.0015, 0.246]}, "method": {"name": "r²SCAN supercell at one k-point, searched from several starting structures in PBEsol, corrected for its size, and set against HSE06's band edges", "program": "VASP 6.6.1, with our DFT code for the band edges and the permittivity, and pydefect 0.10.1 for the correction", "known_error": "Twenty-four acceptors' levels were 0.26 eV from measured ones on average, and mostly too deep; formation energies were 0.5 eV off for Schottky and Frenkel pairs, nearly all in halides, and a like calculation of neutral oxygen vacancies was 0.8 eV off."}, "notes": ["N₂ is taken as no richer than at 1000 K and 1 bar, and all else is at 0 K.", "Only the nearest neighbours are listed, so longer bonds may be left out.", "The remaining notes are on the crystal's structure and ground state.", "r²SCAN puts Cu's and Ag's filled d levels too high, so such a compound's gap is typically 0.6 to 1.1 eV too narrow, and can close."], "caution": "Some of these results are doubtful; see the notes after them.", "structure": {"cell": {"a": 8.181, "b": 8.224, "c": 11.604}, "sites": [["Ag", "4a", 0, 0, 0], ["Ag", "4c", 0.25, 0.25, 0.25], ["Bi", "4b", 0, 0, 0.5], ["Sb", "4d", 0.25, 0.25, 0.75], ["Se", "8h", 0, 0.0015, 0.246], ["Se", "8i", 0.2419, 0.25, 0.0007]], "relaxed_in": "r²SCAN", "starting_structure": "a calculated one from the Alexandria database"}, "values": {"host_band_gap_eV": 0.66, "stable_charges": [0, -1], "transition_levels": [{"charges": "0/-1", "above_valence_band_eV": 0.0, "below_conduction_band_eV": 0.66, "kind": "shallow acceptor"}], "formation_energy_with_fermi_level_at_valence_band_top_eV": {"0": 2.96, "-1": 2.96}, "formation_energy_with_fermi_level_in_mid_gap_eV": 2.63, "growth_for_these_energies": {"favours_the_defect": "most", "chemical_potentials_from_elements_at_0_K_eV": {"N": -1.03, "Se": -0.42}, "in_equilibrium_with": ["the phases into which the crystal would decompose, in its place", "elemental Ag", "N₂ gas at 1000 K and 1 bar", "solid AgBiSe₂ from the Materials Project", "solid Bi₂Se₃ from the Materials Project"]}}, "ground_state": {"method": "r²SCAN", "program": "our DFT code", "energy_above_hull_meV_per_atom": 18, "magnetic_order": "none"}, "notes_on_the_results": {"notes": ["Charges from +1 to −1 were calculated, in a supercell of 64 atoms whose images lie 11.6 Å apart. There, at one mean-value k-point, away from Γ, VASP relaxed nine defect structures with PBEsol, and then, with r²SCAN, the best at each charge that the defect held. A relaxation stops, often at its first step in the second functional, once it is predicted to gain under 4 meV more in the first or 8 meV in the second, and that gain is counted. One that runs out of steps may have up to 50 meV left. The size correction (after Kumagai and Oba) uses a static permittivity of 80 to over 200 by axis. Of two sites it is on the one that is lowest at a charge of −1, by 0.16 eV in PBEsol. Its other charges were started only there, and on another site its levels may differ.", "Aligned by the mean electrostatic potential, HSE06's valence-band top lies 0.22 eV below r²SCAN's, and its conduction-band bottom 0.07 eV above r²SCAN's, whose gap is 0.37 eV with the supercell's settings. These values leave out spin–orbit coupling, which narrows the ground state's gap by 0.08 eV. Unless it is said below, a deep level stays put while those edges move, so its depth changes by that edge's shift.", "The level (0/−1) is shallow: no deeper state of its hole was found by a search that began in PBEsol, and a hydrogen-like model with a calculated band mass of 0.31 free-electron masses binds it by under 0.01 eV.", "At a charge of −1, it has 2 Sb at 2.08 Å and 1 Bi at 2.30 Å, where Se had 3 Ag at 2.85 to 2.89 Å, 2 Sb at 2.91 Å and 1 Bi at 2.95 Å (of which 3 Ag are now 3.66 Å away), and lies 0.8 Å off the site.", "These energies put the crystal 18 meV per atom above its competing phases of other formulas, which is within the functional's error, so it is taken as level with them, which narrows the chemical potentials' range or fixes them.", "With the Fermi level at the valence-band top, the formation energy is 4.50 eV at a charge of +1. By these runs that charge is never stable, and in a larger cell the defect may not keep it."]}, "run_times": {"this_property": ["Our DFT code, HSE06 single point with band energies (16 atoms, 48 k-points, bands at 9 k-points): 6.2 min on 16 vCPUs (Intel Xeon).", "Our DFT code, HSE06 single point (16 atoms, 48 k-points): 3.6 min on 16 vCPUs (Intel Xeon).", "Our DFT code, r²SCAN single point with band energies (16 atoms, 48 k-points, bands at 4 k-points): 32 s on 4 vCPUs (Intel Xeon).", "Our DFT code, r²SCAN DFPT Γ-point phonons, permittivity and Born charges with their ground state (16 atoms, 72 k-points, 7×7×7 k-mesh for the density and further k-points of its own for the field's response): 9.0 min on 16 vCPUs (Intel Xeon).", "Our DFT code, r²SCAN DFPT Γ-point phonons with their ground state (16 atoms, 6×6×6 k-mesh): 6.0 min on 16 vCPUs (Intel Xeon).", "pydefect, finite-size charge corrections, 8 runs: 2 to 4 s each on 4 vCPUs (AMD EPYC), summing to 21 s.", "Its runs, timed or not, include those on the perfect crystal, and any on an element, but not those behind its hull of competing phases."]}}